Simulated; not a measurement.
{"formula": "BaCuO2", "space_group": "Cmcm", "property": "electric field gradients and quadrupole couplings", "method": {"name": "r²SCAN", "program": "dft", "known_error": "In our tests on 74 crystals, none a known magnet or with a U, 83 quadrupole couplings lay typically 10% from the measured ones, but small ones can be far off, and in four salts with nearly degenerate d orbitals Fe's Mössbauer splittings were mostly 1.6 to 3 times too large."}, "notes": ["The gradients are for atoms at rest. Vzz is the tensor's principal value of largest size. A coupling is the size of eQVzz/h, for the isotope's tabulated quadrupole moment Q (Stone, IAEA, INDC(NDS)-0833, 2021). A site's number counts its element's sites in the structure's order.", "The gradients are those of the magnetic state, whose order, uneven filling of the orbitals or slight distortion can give a site a gradient or an asymmetry that the structure's symmetry forbids. Where it makes a site's atoms differ, the largest is given. An NQR line leaves out the hyperfine field of that order, which would split it.", "The remaining notes are on the crystal's structure and ground state.", "r²SCAN can choose the wrong magnetic order, or give one to a crystal that really has none."], "caution": "Some of these results are doubtful; see the notes after them.", "structure": {"cell": {"a": 3.963, "b": 16.542, "c": 4.019}, "sites": [["Ba", "4c", 0, 0.1643, 0.25], ["Cu", "4c", 0, 0.4391, 0.25], ["O", "4c", 0, 0.3249, 0.25], ["O", "4c", 0, 0.5524, 0.25]], "relaxed_in": "r²SCAN", "starting_structure": "a calculated one from the Materials Project"}, "values": {"sites": {"Ba": {"Vzz_1e21_V_per_m2": -8.51, "asymmetry": 0.91, "isotope": "137Ba", "quadrupole_coupling_size_MHz": 48.6, "highest_NQR_line_MHz": 27.5}, "Cu": {"Vzz_1e21_V_per_m2": 3.67, "asymmetry": 0.98, "isotope": "63Cu", "quadrupole_coupling_size_MHz": 19.5, "highest_NQR_line_MHz": 11.2}, "O1": {"Vzz_1e21_V_per_m2": 6.47, "asymmetry": 0.41, "isotope": "17O", "quadrupole_coupling_size_MHz": 4.0, "highest_NQR_line_MHz": 1.16}, "O2": {"Vzz_1e21_V_per_m2": 7.92, "asymmetry": 0.91, "isotope": "17O", "quadrupole_coupling_size_MHz": 4.9, "highest_NQR_line_MHz": 1.32}}}, "ground_state": {"method": "r²SCAN", "program": "dft", "energy_above_hull_meV_per_atom": 0, "magnetic_order": "antiferromagnetic"}, "notes_on_the_results": {"notes": ["By Löwdin's projections, Cu's d orbitals hold 9.34 electrons, and dxy + dx²−y² − (dxz + dyz)/2 − dz² is +0.17, with z along the axis of Vzz. These counts move charge from anions to cations, so they compare only between sites with like neighbours, and to about 0.03 electron. A positive imbalance makes Vzz more positive, but uneven p orbitals, which aren't counted, often outweigh it.", "Where the asymmetry is near 1, Vzz's sign and axis say little.", "The remaining notes are on the crystal's structure and ground state.", "Without a U, the gap in r²SCAN of a compound with moments on an open d shell can be several times too narrow."]}, "run_times": {"this_property": ["r²SCAN single point with electric field gradients (16 atoms, 192 k-points, spin-polarised): 28 s on 16 vCPUs (Intel Xeon).", "r²SCAN single point (16 atoms, 192 k-points, spin-polarised): 28 s on 16 vCPUs (Intel Xeon).", "Together these used 15 vCPU-minutes."]}}